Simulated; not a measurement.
{"formula": "ZnCoO3", "space_group": "P-1", "property": "electric field gradients and quadrupole couplings", "method": {"name": "r²SCAN+U (U = 2.3 eV on Co)", "program": "dft", "known_error": "In our tests on 74 crystals, none a known magnet or with a U, 83 quadrupole couplings lay typically 10% from the measured ones, but small ones can be far off, and in four salts with nearly degenerate d orbitals Fe's Mössbauer splittings were mostly 1.6 to 3 times too large."}, "notes": ["The gradients are for atoms at rest. Vzz is the tensor's principal value of largest size. A coupling is the size of eQVzz/h, for the isotope's tabulated quadrupole moment Q (Stone, IAEA, INDC(NDS)-0833, 2021). A site's number counts its element's sites in the structure's order.", "The gradients are those of the magnetic state, whose order, uneven filling of the orbitals or slight distortion can give a site a gradient or an asymmetry that the structure's symmetry forbids. Where it makes a site's atoms differ, the largest is given. An NQR line leaves out the hyperfine field of that order, which would split it.", "The remaining notes are on the crystal's structure and ground state.", "In our tests on oxides, the gap in r²SCAN with a U missed measured ones by 0.5 eV on average, and was about as often too wide as too narrow.", "r²SCAN+U can choose the wrong magnetic order, or give one to a crystal that really has none.", "With a U, an order of the d orbitals can distort a crystal far more than it really does."], "caution": "The crystal's structure or ground state is in some doubt; see the notes after the results.", "values": {"sites": {"Zn": {"Vzz_1e21_V_per_m2": 2.77, "asymmetry": 0.54, "isotope": "67Zn", "quadrupole_coupling_size_MHz": 8.17, "highest_NQR_line_MHz": 2.33}, "Co": {"Vzz_1e21_V_per_m2": -15.5, "asymmetry": 0.04, "Vzz_axis": "towards a neighbouring O", "isotope": "59Co", "quadrupole_coupling_size_MHz": 157, "highest_NQR_line_MHz": 33.6}, "O1": {"Vzz_1e21_V_per_m2": -7.68, "asymmetry": 0.4, "isotope": "17O", "quadrupole_coupling_size_MHz": 4.75, "highest_NQR_line_MHz": 1.38}, "O2": {"Vzz_1e21_V_per_m2": -9.92, "asymmetry": 0.06, "isotope": "17O", "quadrupole_coupling_size_MHz": 6.14, "highest_NQR_line_MHz": 1.84}, "O3": {"Vzz_1e21_V_per_m2": -7.85, "asymmetry": 0.33, "isotope": "17O", "quadrupole_coupling_size_MHz": 4.86, "highest_NQR_line_MHz": 1.43}}}, "structure": {"cell": {"a": 4.873, "b": 4.875, "c": 5.323, "alpha": 91.77, "beta": 116, "gamma": 118.99}, "sites": [["Zn", "2i", 0.2425, 0.3686, 0.1], ["Co", "2i", 0.185, 0.8363, 0.5186], ["O", "2i", 0.0152, 0.5598, 0.7341], ["O", "2i", 0.2704, 0.2148, 0.7295], ["O", "2i", 0.3455, 0.054, 0.2748]], "relaxed_in": "r²SCAN+U (U = 2.3 eV on Co)", "starting_structure": "a calculated one from the Materials Project"}, "ground_state": {"method": "r²SCAN+U", "program": "dft", "energy_above_hull_meV_per_atom": 142, "magnetic_order": "antiferromagnetic"}, "notes_on_the_results": {"notes": ["By Löwdin's projections, Co's d orbitals hold 7.08 electrons, and dxy + dx²−y² − (dxz + dyz)/2 − dz² is −0.57, with z along the axis of Vzz. These counts move charge from anions to cations, so they compare only between sites with like neighbours, and to about 0.03 electron. A positive imbalance makes Vzz more positive, but uneven p orbitals, which aren't counted, often outweigh it.", "The remaining notes are on the crystal's structure and ground state.", "The crystal's relaxation began in space group R-3 with 10 atoms in the primitive cell, and didn't keep that symmetry.", "The electrons with a U may settle in several states, and this is the lowest that a search found in this cell."]}, "run_times": {"this_property": ["r²SCAN+U single point with electric field gradients (10 atoms, 448 k-points, spin-polarised): 44 s on 16 vCPUs (AMD EPYC).", "r²SCAN+U single point (10 atoms, 448 k-points, spin-polarised): 50 s on 16 vCPUs (AMD EPYC).", "Together these used 25 vCPU-minutes."]}}